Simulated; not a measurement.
{"material": "amorphous B₀.₉Ti₀.₁O₁.₅₅ on GaAs", "family": "amorphous insulators on silicon, germanium and other cubic channels", "design": {"channel": "GaAs", "host": "B", "guest": "Ti", "share": 0.1, "nitrogen": 0}, "what": "one cell of amorphous B₀.₉Ti₀.₁O₁.₅₅", "formula": "Ti5B46O79", "method": "Quenched from the melt with the learned potential PET-MAD, which also gave the vibrations, and relaxed with its cell in r²SCAN (our DFT code). The gap with vibrations is from one snapshot, so its difference from the gap at rest is noisy. A gap is at Γ. It passes over one filled level for every 20 anions, and up to as many empty ones that are spread over fewer than ten atoms. The optical permittivity is from r²SCAN in VASP.", "check_against_measurements": {"summary": "This method failed its check, against internal photoemission from one group on 12 channels and photoemission from seven groups on silicon. Between channels, a change in the insulator's conduction edge over the channel's valence edge was 0.68 eV off (root mean square), where 0.5 was allowed and predicting no change gives 0.70. A change of insulator was 0.69 eV off for electrons, against 0.64, and 0.87 for holes, against 0.92. Without silica, both were about twice as far off as predicting no change. Against internal photoemission, the conduction edges of insulators other than silica lay 0.5 eV too low on silicon, on average, and 0.5 eV too high on germanium. Barriers for holes were 0.7 eV too high on average, and Al₂O₃'s and HfO₂'s on silicon 0.9 to 2.3 eV too high. Nine of the alloy channels weren't compared, SiGe among them. The channel's gap, which the barrier for electrons subtracts, is unchecked, as are the density, the permittivity and the bonds.", "properties": {}}, "caveats": ["By our own rule, a cell is partly crystallised if its cations' strongest Bragg peak is over half a perfect crystal's. Glassy ones have 0.15 to 0.4 of it, and some lie between.", "The hybrid's gaps of these glasses can miss those of real films by about 2 eV either way. Silica's is 9.9 eV against a measured 8.9 (Afanas'ev and Stesmans, 2000)."], "quench_ps": 14.1, "partly_crystallised": false, "density_g_cm3": 1.746, "optical_permittivity_zz": 2.147, "gap_ev": {"r2scan": 4.612, "hse06": 5.962, "dielectric_dependent_pbe0": 9.113, "dielectric_dependent_pbe0_with_vibrations": 8.848}, "cations": {"B": {"anions_around": 2.978, "median_bond_angstrom": 1.366}, "Ti": {"anions_around": 4.6, "median_bond_angstrom": 1.834}}, "largest_force_left_ev_angstrom": 0.037, "structure_from_learned_potential": {"lattice_angstrom": [[12.347, 0.0, 0.0], [0.0, 12.347, 0.0], [0.0, 0.0, 12.347]], "sites_fractional": [["O", 0.5858, 0.8106, 0.3155], ["O", 0.0481, 0.9084, 0.0565], ["B", 0.3658, 0.659, 0.7897], ["O", 0.7532, 0.5127, 0.1488], ["O", 0.6336, 0.2686, 0.8482], ["B", 0.6195, 0.9236, 0.1146], ["O", 0.474, 0.1316, 0.676], ["O", 0.8052, 0.9065, 0.4391], ["O", 0.8791, 0.8846, 0.9659], ["B", 0.323, 0.7466, 0.0454], ["O", 0.6908, 0.4096, 0.7292], ["B", 0.9708, 0.0698, 0.5642], ["O", 0.6447, 0.45, 0.9122], ["B", 0.6631, 0.7421, 0.0311], ["O", 0.3736, 0.2552, 0.7723], ["B", 0.1189, 0.2931, 0.8122], ["O", 0.1279, 0.187, 0.779], ["B", 0.1705, 0.9152, 0.6716], ["B", 0.0903, 0.1006, 0.723], ["O", 0.403, 0.1243, 0.3777], ["B", 0.3273, 0.1059, 0.932], ["B", 0.2105, 0.5976, 0.1093], ["B", 0.0555, 0.4734, 0.1342], ["B", 0.4116, 0.7279, 0.6116], ["O", 0.2681, 0.6835, 0.8361], ["O", 0.2299, 0.7056, 0.0887], ["B", 0.1304, 0.4921, 0.314], ["O", 0.984, 0.7784, 0.849], ["O", 0.1742, 0.9127, 0.5614], ["B", 0.7868, 0.5905, 0.0782], ["B", 0.6658, 0.3033, 0.747], ["O", 0.5264, 0.608, 0.4264], ["O", 0.522, 0.9112, 0.1663], ["O", 0.998, 0.9962, 0.2559], ["O", 0.3931, 0.0766, 0.8455], ["O", 0.0969, 0.663, 0.751], ["O", 0.9084, 0.6218, 0.7656], ["O", 0.7868, 0.9964, 0.7735], ["B", 0.8844, 0.803, 0.8923], ["B", 0.2831, 0.6945, 0.4658], ["B", 0.2971, 0.2739, 0.8499], ["Ti", 0.561, 0.3482, 0.1761], ["O", 0.4719, 0.262, 0.2533], ["Ti", 0.6368, 0.6992, 0.3925], ["O", 0.5053, 0.7775, 0.6449], ["B", 0.6581, 0.198, 0.5611], ["B", 0.6959, 0.5266, 0.2438], ["O", 0.4145, 0.8983, 0.3216], ["O", 0.7948, 0.7469, 0.8606], ["O", 0.8639, 0.5616, 0.0041], ["O", 0.3305, 0.8534, 0.0194], ["O", 0.7164, 0.7519, 0.5067], ["O", 0.9955, 0.1072, 0.665], ["O", 0.9797, 0.4213, 0.0726], ["B", 0.1421, 0.9825, 0.4802], ["B", 0.1868, 0.7253, 0.7708], ["O", 0.3666, 0.6529, 0.6788], ["O", 0.2697, 0.5863, 0.4847], ["O", 0.1063, 0.6002, 0.3239], ["O", 0.6864, 0.2504, 0.2663], ["O", 0.5929, 0.6789, 0.9745], ["O", 0.8662, 0.3897, 0.9221], ["B", 0.2868, 0.9446, 0.063], ["O", 0.0252, 0.3462, 0.8314], ["B", 0.8391, 0.0115, 0.4373], ["B", 0.8985, 0.0435, 0.2488], ["B", 0.4101, 0.1745, 0.2769], ["O", 0.0483, 0.041, 0.4904], ["B", 0.4868, 0.6714, 0.9503], ["Ti", 0.0949, 0.9059, 0.1949], ["O", 0.3501, 0.1188, 0.2015], ["B", 0.2889, 0.4972, 0.422], ["O", 0.6745, 0.2321, 0.6628], ["O", 0.2866, 0.0369, 0.0057], ["O", 0.98, 0.04, 0.9288], ["O", 0.4584, 0.6438, 0.847], ["O", 0.1076, 0.5616, 0.0913], ["O", 0.6065, 0.3085, 0.0375], ["O", 0.2946, 0.2117, 0.9414], ["O", 0.8752, 0.2226, 0.8297], ["Ti", 0.8476, 0.0851, 0.8735], ["O", 0.2871, 0.5282, 0.1467], ["B", 0.7662, 0.0599, 0.0945], ["B", 0.4576, 0.5539, 0.3592], ["B", 0.9959, 0.6865, 0.7867], ["B", 0.5071, 0.8734, 0.2692], ["O", 0.7192, 0.6134, 0.3083], ["O", 0.0774, 0.4346, 0.2353], ["O", 0.6999, 0.2542, 0.4708], ["O", 0.7494, 0.6945, 0.0811], ["O", 0.6798, 0.0113, 0.1428], ["B", 0.9232, 0.3164, 0.8611], ["B", 0.6909, 0.2482, 0.3663], ["O", 0.2048, 0.44, 0.377], ["B", 0.7394, 0.9259, 0.7032], ["O", 0.6301, 0.9103, 0.7054], ["O", 0.8406, 0.065, 0.3405], ["B", 0.5206, 0.0653, 0.6028], ["O", 0.4576, 0.4461, 0.129], ["O", 0.2411, 0.9427, 0.1677], ["O", 0.4104, 0.6814, 0.0302], ["B", 0.7746, 0.8424, 0.5259], ["B", 0.9733, 0.9452, 0.9846], ["O", 0.2143, 0.3459, 0.8324], ["B", 0.3953, 0.523, 0.1747], ["O", 0.2198, 0.7456, 0.3904], ["O", 0.4368, 0.5908, 0.2555], ["B", 0.6283, 0.3413, 0.9351], ["O", 0.4881, 0.9601, 0.5892], ["O", 0.6518, 0.8518, 0.0381], ["Ti", 0.3247, 0.0141, 0.3086], ["O", 0.3603, 0.7544, 0.5175], ["B", 0.4152, 0.1518, 0.7661], ["O", 0.8653, 0.0671, 0.5311], ["O", 0.8621, 0.0728, 0.1488], ["O", 0.1982, 0.9905, 0.3865], ["B", 0.8083, 0.6486, 0.808], ["O", 0.7215, 0.584, 0.7985], ["O", 0.6031, 0.1051, 0.5389], ["B", 0.1369, 0.7062, 0.3281], ["B", 0.9057, 0.4577, 0.0001], ["O", 0.3933, 0.4698, 0.3972], ["O", 0.8033, 0.873, 0.6289], ["O", 0.1501, 0.008, 0.7288], ["B", 0.5422, 0.8807, 0.6441], ["O", 0.6203, 0.4522, 0.2703], ["O", 0.2006, 0.8259, 0.7291], ["O", 0.0813, 0.7787, 0.2658], ["O", 0.7611, 0.0945, 0.99], ["B", 0.6868, 0.4816, 0.8142]]}, "structure_after_r2scan": {"lattice_angstrom": [[12.799, -0.408, -0.32], [-0.408, 12.855, 0.16], [-0.32, 0.16, 11.583]], "sites_fractional": [["O", 0.542, 0.7725, 0.3231], ["O", 0.0561, 0.9458, 0.0531], ["B", 0.3879, 0.7218, 0.812], ["O", 0.7534, 0.5046, 0.1527], ["O", 0.633, 0.2858, 0.8284], ["B", 0.6459, 0.9217, 0.1377], ["O", 0.4499, 0.1812, 0.6644], ["O", 0.7552, 0.8844, 0.4363], ["O", 0.8915, 0.8984, 0.9554], ["B", 0.3306, 0.707, 0.0777], ["O", 0.7043, 0.4217, 0.7062], ["B", 0.9762, 0.0482, 0.5475], ["O", 0.6634, 0.4582, 0.8988], ["B", 0.6882, 0.7363, 0.0823], ["O", 0.3566, 0.2474, 0.8095], ["B", 0.1193, 0.2763, 0.8445], ["O", 0.1154, 0.1986, 0.7649], ["B", 0.1834, 0.9411, 0.6649], ["B", 0.0923, 0.1074, 0.7127], ["O", 0.3666, 0.1227, 0.3776], ["B", 0.3375, 0.0557, 0.9207], ["B", 0.2109, 0.5539, 0.1147], ["B", 0.04, 0.4561, 0.1478], ["B", 0.4216, 0.7763, 0.6076], ["O", 0.2915, 0.7336, 0.8541], ["O", 0.2352, 0.6585, 0.0969], ["B", 0.1055, 0.5076, 0.3375], ["O", 0.0003, 0.8012, 0.8509], ["O", 0.1847, 0.9333, 0.5468], ["B", 0.7969, 0.5803, 0.0822], ["B", 0.671, 0.3198, 0.7249], ["O", 0.5074, 0.5775, 0.4611], ["O", 0.5575, 0.9226, 0.1975], ["O", 0.9762, 0.962, 0.2602], ["O", 0.3977, 0.0696, 0.825], ["O", 0.1196, 0.6951, 0.7746], ["O", 0.9382, 0.6372, 0.7755], ["O", 0.7939, 0.0083, 0.7478], ["B", 0.9017, 0.8148, 0.8896], ["B", 0.2872, 0.7134, 0.4586], ["B", 0.2859, 0.2279, 0.8931], ["Ti", 0.5501, 0.3358, 0.1675], ["O", 0.4708, 0.2512, 0.2652], ["Ti", 0.6061, 0.6679, 0.3973], ["O", 0.5114, 0.8395, 0.6234], ["B", 0.6464, 0.215, 0.5349], ["B", 0.6862, 0.5119, 0.2402], ["O", 0.4232, 0.9065, 0.3251], ["O", 0.82, 0.7457, 0.8609], ["O", 0.8669, 0.5513, 0.0056], ["O", 0.3473, 0.8116, 0.0842], ["O", 0.6928, 0.7224, 0.512], ["O", 0.9956, 0.0905, 0.6541], ["O", 0.9577, 0.4085, 0.0861], ["B", 0.1392, 0.9888, 0.4564], ["B", 0.2059, 0.7632, 0.7856], ["O", 0.3888, 0.7128, 0.6949], ["O", 0.2646, 0.6164, 0.5036], ["O", 0.1032, 0.6122, 0.3103], ["O", 0.6766, 0.2293, 0.2263], ["O", 0.595, 0.6915, 0.0407], ["O", 0.8766, 0.3997, 0.8972], ["B", 0.3049, 0.906, 0.0697], ["O", 0.0393, 0.3371, 0.8633], ["B", 0.8194, 0.9722, 0.4255], ["B", 0.8871, 0.0118, 0.2357], ["B", 0.4118, 0.1618, 0.277], ["O", 0.0537, 0.0436, 0.4712], ["B", 0.4965, 0.6886, 0.9934], ["Ti", 0.0966, 0.9202, 0.2031], ["O", 0.3894, 0.092, 0.1886], ["B", 0.2575, 0.5182, 0.4602], ["O", 0.678, 0.2508, 0.6385], ["O", 0.331, 0.9598, 0.972], ["O", 0.9799, 0.0596, 0.9095], ["O", 0.4779, 0.7161, 0.8795], ["O", 0.1097, 0.5193, 0.0892], ["O", 0.593, 0.3212, 0.0205], ["O", 0.2835, 0.1364, 0.9566], ["O", 0.882, 0.2432, 0.7948], ["Ti", 0.8592, 0.1067, 0.8393], ["O", 0.2808, 0.4871, 0.1591], ["B", 0.7739, 0.0601, 0.0624], ["B", 0.4305, 0.5275, 0.3939], ["B", 0.0189, 0.7098, 0.799], ["B", 0.5082, 0.8654, 0.2814], ["O", 0.6838, 0.6012, 0.3007], ["O", 0.05, 0.4399, 0.2649], ["O", 0.7137, 0.2341, 0.4423], ["O", 0.776, 0.6821, 0.0865], ["O", 0.6808, 0.0154, 0.093], ["B", 0.9329, 0.3248, 0.8505], ["B", 0.6936, 0.229, 0.3319], ["O", 0.1622, 0.4688, 0.4298], ["B", 0.7265, 0.9494, 0.6801], ["O", 0.6308, 0.9871, 0.6486], ["O", 0.8179, 0.0228, 0.3201], ["B", 0.4864, 0.1163, 0.5879], ["O", 0.444, 0.4214, 0.1255], ["O", 0.2469, 0.9402, 0.157], ["O", 0.4143, 0.6501, 0.0576], ["B", 0.7336, 0.8203, 0.5316], ["B", 0.9777, 0.9694, 0.9754], ["O", 0.2106, 0.2967, 0.9073], ["B", 0.3869, 0.4842, 0.1847], ["O", 0.233, 0.7506, 0.3625], ["O", 0.4342, 0.5394, 0.2767], ["B", 0.6291, 0.3549, 0.918], ["O", 0.4575, 0.0115, 0.5879], ["O", 0.6992, 0.8358, 0.1197], ["Ti", 0.3285, 0.0022, 0.2962], ["O", 0.3655, 0.7783, 0.5048], ["B", 0.4032, 0.1644, 0.767], ["O", 0.8767, 0.0116, 0.5191], ["O", 0.8662, 0.0521, 0.1276], ["O", 0.1783, 0.984, 0.3481], ["B", 0.8378, 0.6539, 0.8085], ["O", 0.7562, 0.5854, 0.784], ["O", 0.5581, 0.1554, 0.5103], ["B", 0.1426, 0.7127, 0.3044], ["B", 0.902, 0.4527, 0.9965], ["O", 0.3463, 0.4709, 0.4392], ["O", 0.753, 0.8557, 0.6407], ["O", 0.1633, 0.0321, 0.7167], ["B", 0.5329, 0.9439, 0.618], ["O", 0.6235, 0.4262, 0.2659], ["O", 0.2114, 0.8587, 0.7323], ["O", 0.0883, 0.783, 0.2385], ["O", 0.7798, 0.1148, 0.9604], ["B", 0.7101, 0.4888, 0.7975]]}, "run_times": ["r²SCAN and HSE06 on the channel's crystal in our DFT code (8 atoms): 46 s on 16 vCPUs (Intel Xeon).", "melt, quench and vibrations of the glass with PET-MAD, 6 runs (130 atoms): 2,050 to 2,421 s each on 4 vCPUs (Intel Xeon).", "r²SCAN relaxation of the glass in our DFT code, 6 runs (130 atoms): 234 to 874 s each on 16 vCPUs (AMD EPYC).", "levels of the glass in our DFT code, once with HSE06 and twice with dielectric-dependent PBE0, 6 runs (130 atoms): 256 to 439 s each on 16 vCPUs (AMD EPYC).", "melt and quench of the insulator on the channel with PET-MAD, 10 runs (258 atoms): 998 to 2,113 s each on 16 vCPUs (AMD EPYC, Intel Xeon).", "r²SCAN relaxation of the stack in our DFT code, 10 runs (258 atoms): 257 to 574 s each on 16 vCPUs (AMD EPYC, Intel Xeon)."]}